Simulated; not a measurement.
{"formula": "Sb2SeS2", "space_group": "Pnma", "property": "point defect", "of": {"defect": "Se vacancy"}, "method": {"name": "DD-RSH-CAM supercell at one k-point, with the atoms held where r²SCAN+rVV10 left them after a search in PBEsol, and corrected for its size", "program": "VASP 6.6.1, with our DFT code for the band gap and the permittivities, our DFT code for the step to the valence-band top, and pydefect 0.10.1 for the correction", "known_error": "Seven anion vacancies' levels were 0.2 eV from measured ones on average. Any check of this hybrid's levels against measurement, here or in the notes, used r²SCAN's step from the supercell's highest filled level to the valence-band top. None was repeated with the hybrid's own step, which is used here. That step is calculated in our DFT code, and is taken to be the same in VASP."}, "notes": ["Charges from +2 to 0 were calculated, in a supercell of 60 atoms whose images lie 10.3 Å apart. There, at one mean-value k-point, away from Γ, VASP relaxed seven defect structures with PBEsol, and then, with r²SCAN+rVV10, the best at each charge that the defect held. A relaxation stops, often at its first step in the second functional, once it is predicted to gain under 4 meV more in the first or 8 meV in the second, and that gain is counted. One that runs out of steps may have up to 50 meV left. The size correction (after Kumagai and Oba) uses a static permittivity taken as 24 to over 200 by axis. In our DFT code's perturbation theory with r²SCAN a polar vibration is imaginary, at 111i cm⁻¹, so the crystal has no static permittivity of its own, and that vibration is taken as real and very soft.", "The remaining notes are on the crystal's structure and ground state.", "Without spin–orbit coupling, a narrow gap in r²SCAN+rVV10 of a compound of Sb, Te, Hg or Tl can be too wide as well as too narrow."], "caution": "Some of these results are doubtful; see the notes after them.", "structure": {"cell": {"a": 8.658, "b": 5.49, "c": 11.823}, "sites": [["Sb", "4c", 0.138, 0.25, 0.2345], ["Sb", "4c", 0.1504, 0.25, 0.9054], ["Se", "4c", 0.3411, 0.25, 0.0732], ["S", "4c", 0.3635, 0.25, 0.7662], ["S", "4c", 0.4018, 0.25, 0.3962]], "relaxed_in": "r²SCAN+rVV10", "starting_structure": "a calculated one from the Alexandria database"}, "values": {"host_band_gap_eV": 0.6, "stable_charges": [2, 0], "further_charges_may_be_stable": true, "transition_levels": [{"charges": "+2/0", "above_valence_band_eV": 0.28, "below_conduction_band_eV": 0.32}]}, "ground_state": {"method": "r²SCAN+rVV10", "program": "our DFT code", "energy_above_hull_meV_per_atom": 89, "magnetic_order": "none"}, "notes_on_the_results": {"notes": ["By its imaginary polar vibration the perfect crystal would distort at 0 K, and these numbers are for the undistorted form.", "VASP then ran DD-RSH-CAM on four of the defect's structures and on the perfect cell, with the atoms held. Those are the states that were stable in r²SCAN or might become so, and the hybrid hasn't tested any other charge. The valence-band top is the perfect cell's highest level, moved by DD-RSH-CAM's own step from its k-point to the true top, and the gap of 0.6 eV is DD-RSH-CAM's by our DFT code. These values leave out spin–orbit coupling, which narrows the ground state's gap by 0.02 eV. The step from the perfect cell's highest filled level to the valence-band top is 0.70 eV, by two DD-RSH-CAM runs in our DFT code on r²SCAN+rVV10's structures: the perfect supercell at its one k-point, and the crystal's own cell on a k-mesh. Having only one k-point shifts that level, usually downwards through the exact exchange, and counting the step from it cancels that error. DD-RSH-CAM's share of exact exchange falls from 100% at short range to 5% at long range, which is the inverse of the crystal's electronic permittivity, and is half way between at 0.4 Å.", "As the Fermi level rises through the gap, the defect's charge goes from +2 to 0. (+2/0) lies 0.28 eV above the valence-band top and 0.32 eV below the conduction-band bottom. It takes more than one electron at once, but there the charge +1 lies 0.07 eV higher, so near that a negative U isn't shown. No negative state was found to be stable in the gap.", "Counting from the valence-band top, the study from r²SCAN+rVV10's energies, in HSE06's gap of 0.7 eV, has (+2/0) at 0.17 eV. That puts (+2/0) 0.57 eV below HSE06's conduction-band bottom.", "At a charge of +2, its 2 nearest Sb (at first 2.59 Å away) move by 0.4 to 0.7 Å outwards. At a charge of 0, its 2 nearest Sb (at first 2.59 Å away) move by 0.1 to 0.5 Å inwards.", "No run was made at a negative charge, since the search stops where PBEsol shows no level of the defect's own for more electrons, so such a state isn't ruled out. That near the valence-band top, and at so high a charge, (+2/0) may not lie in the gap at all, given the error of the correction for the cell's size.", "The remaining notes are on the crystal's structure and ground state.", "Another structure of this formula, one built by analogy with a form of Sb₂Te₂Se, in space group R-3m, whose strongest bonds, judged by their lengths, form layers, lies 13 meV per atom below the crystal."]}, "run_times": {"this_property": ["Our DFT code, r²SCAN DFPT permittivity and Born charges with their ground state (20 atoms, 80 k-points, 400-point k-mesh for the density and further k-points of its own for the field's response): 3.2 min on 16 vCPUs (AMD EPYC).", "Our DFT code, RPA@r²SCAN dielectric matrix at one q-point with its ground state (20 atoms, 2 k-points, 2,344 empty bands, 100 eV screening cutoff): 2.0 min on 16 vCPUs (AMD EPYC).", "Our DFT code, DD-RSH-CAM single point (20 atoms, 32 k-points): 3.7 min on 32 vCPUs (AMD EPYC).", "Our DFT code, DD-RSH-CAM's screened stand-in single point with band energies (20 atoms, 32 k-points, bands at 3 k-points): 5.6 min on 32 vCPUs (AMD EPYC).", "Our DFT code, r²SCAN single point (20 atoms, 24 k-points): 18 s on 4 vCPUs (Intel Xeon 6975P-C).", "Our DFT code, r²SCAN single point (20 atoms, 80 k-points): 13 s on 16 vCPUs (AMD EPYC).", "Our DFT code, r²SCAN single point with band energies (20 atoms, 54 k-points, bands at 79 k-points): 18 s on 16 vCPUs (AMD EPYC).", "Our DFT code, r²SCAN single point with band energies, 4 runs (20 atoms, 54 k-points): from 18 s (bands at 4 k-points) to 44 s (bands at 35 k-points) on 4 vCPUs, summing to 2.1 min.", "Our DFT code, HSE06 single point with band energies (20 atoms, 32 k-points, bands at 3 k-points): 3.2 min on 32 vCPUs (AMD EPYC).", "Our DFT code, r²SCAN DFPT Γ-point phonons, permittivity and Born charges with their ground state (20 atoms, 80 k-points, 400-point k-mesh for the density and further k-points of its own for the field's response): 4.5 min on 16 vCPUs (AMD EPYC).", "pydefect, finite-size charge corrections, 14 runs: 2 to 6 s each on 4 vCPUs, summing to 43 s.", "Our DFT code, DD-RSH-CAM single point of the perfect supercell for the step to the valence-band top (60 atoms, 1 k-point): 20 s on 16 vCPUs (Intel Xeon).", "Our DFT code, DD-RSH-CAM single point with band edges for the step to the valence-band top (20 atoms, 45 k-points): 38 s on 16 vCPUs (Intel Xeon).", "Its runs, timed or not, include those on the perfect crystal, and the semilocal search for the defect's structures."]}}